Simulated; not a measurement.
{"formula": "CdS", "space_group": "P6_3mc", "property": "relaxed structure and ground state", "method": {"name": "vdW-DF-cx", "program": "VASP 6.6.1", "in_general": "The crystal is relaxed with density functional theory in VASP, a plane-wave PAW code, using vdW-DF-cx, a nonlocal van der Waals functional, with spin. DFT starts from a learned potential's guess (PET-MAD or PET-OMat) where that lies near the starting structure, and from the starting structure too where the guess goes far. A few collinear magnetic orders are tried wherever a moment survives, and the relaxation keeps the starting symmetry unless such an order lowers it. All this is at 0 K, for perfectly ordered crystals, without zero-point energy, spin–orbit coupling or a Hubbard U. VASP gives the energies, forces and stresses, and our own optimiser moves the atoms and the cell, with the stress corrected for the finite cutoff."}, "structure": {"cell": {"a": 4.137, "c": 6.733}, "sites": [["Cd", "2b", "1/3", "2/3", 0], ["S", "2b", "1/3", "2/3", 0.3763]], "relaxed_in": "vdW-DF-cx", "starting_structure": "a measured one from the Crystallography Open Database", "before_relaxation": {"space_group": "P6_3mc", "cell": {"a": 4.15, "c": 6.737}, "sites": [["Cd", "2b", "1/3", "2/3", 0], ["S", "2b", "1/3", "2/3", 0.375]]}}, "values": {"volume_Å3_per_atom": 24.95, "density_g_per_cm3": 4.81, "formation_energy_eV_per_atom": -0.625, "band_gap_eV": 1.11, "least_direct_gap_eV": 1.11, "magnetic_order": "none"}, "measured": ["Measured at an unlisted temperature: a = 4.150 Å and c = 6.737 Å (Ulrich and Zachariasen, Zeitschrift für Kristallographie, 1925; COD 1011054). Cells that old were often given in kX units, and so may be 0.2% too short. The relaxed volume is 0.7% smaller. In the measured cell, the relaxed fractional coordinates put every atom within 0.01 Å of its measured place."], "notes_on_the_results": {"notes": ["Relaxed CdS: space group P6_3mc, 4 atoms in the primitive cell, 24.95 Å³ per atom, 4.81 g/cm³", "Neighbours: Cd has 4 S at 2.53 Å [CdS₄ tetrahedron]. S has 4 Cd at 2.53 Å.", "Formation energy: −0.625 eV per atom, from hcp Cd (space group P6_3/mmc) and orthorhombic S₈ (space group Fddd).", "Magnetism: no moments survive from a start with parallel spins.", "Band gap (vdW-DF-cx): 1.11 eV, direct, at Γ."]}, "run_times": {"this_calculation": ["VASP, vdW-DF-cx single point, 2 runs (4 atoms): 18 s (75 k-points, spin-polarised, light settings) and 32 s (245 k-points) on 16 vCPUs (AMD EPYC).", "The learned potential PET-OMat, finite-difference Hessian to precondition DFT's relaxation (4 atoms): 8 s on 4 vCPUs (Intel Xeon).", "VASP, vdW-DF-cx relaxation (4 atoms, 75 k-points, 3 steps): 36 s on 16 vCPUs (AMD EPYC).", "VASP, vdW-DF-cx single point with band energies (4 atoms, 144 k-points, bands at 67 k-points): 40 s on 16 vCPUs (AMD EPYC).", "Together these used 34 vCPU-minutes."]}}